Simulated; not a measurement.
{"formula": "Ba2UCmO6", "space_group": "Fm-3m", "property": "magnetic ordering temperature, exchange couplings and magnons", "method": {"name": "r²SCAN+U (U = 1 eV on uranium) fit to collinear orders' energies, with a classical Monte Carlo", "program": "The DFT code and UppASD 6.0.2", "known_error": "Our tests had too few crystals with such spins to give its error."}, "notes": ["Because of the f moments of Cm and U, none of the figures below is given as a value.", "The couplings are from the energies of collinear orders, with the relaxed crystal held. 11 runs were made, in cells of up to 20 atoms. The k-meshes have 32 to 64 points.", "The Curie–Weiss temperature is much rougher than an ordering temperature, and can have the wrong sign where couplings compete.", "With a U the couplings and magnons may still be too strong. Classical spins order too low, which can hide that in the temperature.", "The remaining notes are on the crystal's structure and ground state.", "Nearly all the compounds of Cm from which the hull is built are copies of like elements' compounds, so a missing competing phase is likelier than usual.", "The ground state's moments on uranium are the spins alone, without the orbital moments that spin–orbit coupling brings. The real moments on uranium, and their order, may be quite different, or they may vanish.", "In our tests on UO₂, CeO₂ and CeF₃, the gap in r²SCAN+U was about 1 to 3 eV too narrow (against the measured gaps in Chen and Kaltsoyannis, J. Phys. Chem. C 126, 11426, 2022; Lukens et al., Chemical Science, 2023; and Itoh et al., Journal of Luminescence, 2009).", "With spin–orbit coupling a gap in r²SCAN+U is usually too narrow, so it needn't be nearer the real one than the gap without.", "r²SCAN+U can choose the wrong magnetic order, or give one to a crystal that really has none."], "caution": "The crystal's structure or ground state is in some doubt; see the notes after the results.", "values": {"curie_temperature_K": null}, "structure": {"cell": {"a": 8.878}, "sites": [["Ba", "8c", 0.25, 0.25, 0.25], ["U", "4a", 0, 0, 0], ["Cm", "4b", 0.5, 0.5, 0.5], ["O", "24e", 0.2416, 0, 0]], "relaxed_in": "r²SCAN+U (U = 1 eV on uranium)", "starting_structure": "a guess, made by putting other elements into another crystal's structure, with its cell estimated from like compounds, by learned potentials and a fit to DFT's volumes"}, "ground_state": {"method": "r²SCAN+U", "program": "dft", "energy_above_hull_meV_per_atom": 0, "magnetic_order": "ferromagnetic"}, "notes_on_the_results": {"notes": ["They are fitted to E = −Σ J e·e over pairs of unit vectors, so a positive J favours parallel spins. There are 6 couplings, out to 8.9 Å, which take in those of longer bonds. Of the couplings, 1 is too small to tell from none, and taken as none. The fit misses the energies by 0.02 meV per spin, where those energies span 21 meV per spin. The spins are U 1.0 and Cm 7.0 μB, by the orders' net moments. Spin–orbit coupling is left out, and the functional describes the f moments of Cm and U badly, so what follows may be far from the truth.", "The chief couplings in meV, each with the first atom's number of such neighbours: U–Cm +3.44 (6 at 4.44 Å), −0.01 (8 at 7.69 Å); Cm–Cm −0.22 (12 at 6.28 Å), +0.08 (6 at 8.88 Å); U–U −0.17 (6 at 8.88 Å).", "All of one atom's couplings add up to: U +19.6, Cm +18.4 meV.", "In the model this order is stable against every small turn, so no spiral, canting or other order lies lower.", "In a classical Monte Carlo (UppASD) it orders at 51 K, against 73 K in mean field. The Curie–Weiss temperature is +14 K for these classical spins.", "Magnons, by UppASD's linear spin-wave theory without anisotropy: their band is 47 meV wide, and the stiffness D of ħω = Dq² is 27 meV Å². That is an exchange stiffness A of 0.50 pJ/m.", "With the same couplings, quantum spins that all had one S would have mean-field and Curie–Weiss temperatures (S + 1)/S times as large as these classical ones. But the model's moments differ in size, and if the real spins do too, no such factor holds.", "The remaining notes are on the crystal's structure and ground state.", "One compound that might be among its lowest competing phases, Ba₁₇U₁₁O₄₂ (from the Materials Project, space group P-1, with 70 atoms in its primitive cell), went uncalculated, so the energy above the hull may be too low."]}, "run_times": {"this_property": ["r²SCAN+U single point, 11 runs (spin-polarised): from 24 s (10 atoms, 4×4×4 k-mesh) to 69 s (20 atoms, 32 k-points) on 4 vCPUs (Intel Xeon), summing to 9.4 min.", "UppASD, classical Heisenberg Monte Carlo temperature scan with the model's ground state and spin waves (2 spins and 26 couplings per cell, supercells of some thousands of spins): 16 s on 16 vCPUs (Intel Xeon).", "Together these used 42 vCPU-minutes."]}}